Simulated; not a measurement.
{"formula": "Sr3Si5", "space_group": "Cmcm", "property": "relaxed structure and formation energy", "method": {"name": "r²SCAN", "program": "dft", "known_error": "On alloys and other crystals with few anions or none in our tests, it missed measured formation enthalpies by 0.05 eV per atom and volumes by 1.5% on average. Its competing phases and elements may have used any of our builds. Put on one zero, their energies agreed within 0.13 meV per atom in nine of ten, but about one magnetic run in fifty ended in another state."}, "notes": ["A learned potential took the relaxation's first steps, and DFT finished it. No distortion of lower symmetry was looked for, except any that an order of spins or orbitals brings, so the crystal may be unstable against one.", "The hull is built from a list of measured and predicted phases of these elements, in the same method. Most of those were relaxed by a learned potential and then loosely by DFT, which in a few left the potential's cell as it was.", "The states at the Fermi level are averaged over about 0.1 eV.", "A label such as Sr1 counts that element's sites, in the structure's order.", "The formation energy is relative to fcc Sr (ferromagnetic in r²SCAN, unlike the real metal; the moments lower that metal by about 8 meV per Sr atom) and diamond Si."], "structure": {"cell": {"a": 9.827, "b": 8.107, "c": 9.845}, "sites": [["Sr", "4c", 0, 0.1653, 0.25], ["Sr", "8e", 0.292, 0, 0], ["Si", "4c", 0, 0.5802, 0.25], ["Si", "8f", 0, 0.1982, 0.5735], ["Si", "8g", 0.1776, 0.7906, 0.25]], "relaxed_in": "r²SCAN", "before_relaxation": {"source": "a guess, made by putting other elements into another crystal's structure, and relaxing or resizing it with learned potentials", "space_group": "Cmcm", "cell": {"a": 9.857, "b": 8.071, "c": 9.815}, "sites": [["Sr", "4c", 0, 0.16, 0.25], ["Sr", "8e", 0.2926, 0, 0], ["Si", "4c", 0, 0.5823, 0.25], ["Si", "8f", 0, 0.1975, 0.5738], ["Si", "8g", 0.1775, 0.7895, 0.25]]}}, "values": {"formation_energy_eV_per_atom": -0.423, "energy_above_hull_meV_per_atom": 32, "cohesive_energy_eV_per_atom": 4.01, "band_gap_eV": 0.0, "states_at_fermi_level_per_eV_per_atom": 0.39, "unenhanced_sommerfeld_coefficient_mJ_per_K2_per_mol_of_atoms": 0.92, "density_g_per_cm3": 3.42, "volume_Å3_per_atom": 24.51, "magnetic_order": "none", "dimensions_of_bonding": 3, "is_polar": false, "nearest_neighbours_Å": {"Si–Si": 2.44, "Sr–Si": 3.19}, "neighbours": {"Sr1": "9 Si at 3.20 to 3.50 Å", "Sr2": "10 Si at 3.19 to 3.42 Å", "Si1": "4 Si (2 at 2.44 and 2 at 2.50 Å) and 5 Sr (4 at 3.26 and 1 at 3.36 Å)", "Si2": "3 Si (2 at 2.46 and 1 at 2.50 Å) and 6 Sr at 3.20 to 3.42 Å", "Si3": "3 Si (1 at 2.44 and 2 at 2.46 Å) and 6 Sr at 3.19 to 3.50 Å [1 more Si at 3.49 Å]"}, "lowest_mixture_of_other_formulas": [{"formula": "SrSi2", "space_group": "P4_132", "share_of_atoms": 0.75, "formation_energy_eV_per_atom": -0.424, "structure_is_from": "the Materials Project"}, {"formula": "SrSi", "space_group": "Cmcm", "share_of_atoms": 0.25, "formation_energy_eV_per_atom": -0.547, "structure_is_from": "the Materials Project"}], "energy_above_that_mixture_meV_per_atom": 32}, "notes_on_the_results": {"notes": ["Another structure of this formula, one built by analogy with a form of Yb₃Si₅, in space group P-62m, lies 20 meV per atom below the crystal. That structure has a formation energy of −0.443 eV per atom and 25.4 Å³ per atom, and is listed with 8 atoms in its primitive cell. On its own mesh of k-points, that structure's gap is zero in r²SCAN.", "The relaxed crystal is itself among the listed phases, one built by analogy with a form of Sr₃Sn₅.", "No moments survive from a start with parallel spins."]}, "run_times": {"relaxation_and_ground_state": ["The learned potential PET-MAD, first guess at the structure, which DFT may not use (16 atoms): 13 s on 4 vCPUs (AMD EPYC).", "r²SCAN single point, 2 runs (16 atoms): 9 s (96 k-points, light settings) and 17 s (32 k-points, spin-polarised) on 4 vCPUs (AMD EPYC).", "r²SCAN single point, 2 runs (16 atoms): 8 s (96 k-points, spin-polarised, light settings) and 9 s (216 k-points) on 16 vCPUs (AMD EPYC).", "r²SCAN relaxation (16 atoms, 108 k-points, 5 steps): 9 s on 16 vCPUs (AMD EPYC).", "r²SCAN single point with band energies (16 atoms, 108 k-points, bands at 103 k-points): 9 s on 16 vCPUs (AMD EPYC).", "Together these used 12 vCPU-minutes."]}}